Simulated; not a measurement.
{"formula": "Ti3O3N2", "space_group": "Cm", "property": "point defect", "of": {"defect": "N vacancy", "site": ["N", "2a", 0.8192, 0, 0.0599]}, "method": {"name": "HSE06 supercell at one k-point, with the atoms held where r²SCAN left them after a search in PBEsol, and corrected for its size", "program": "VASP 6.6.1, with our DFT code for the band gap and the permittivities, and pydefect 0.10.1 for the correction", "known_error": "Seven anion vacancies' levels were 0.5 eV from measured ones on average."}, "notes": ["A shallow level's depth isn't the hybrid's own, since the model takes its mass and permittivity from the study in r²SCAN. In such a compound of Ti, HSE06's gap may be too wide as well as too narrow, and the levels' depths err with it.", "The remaining notes are on the crystal's structure and ground state.", "The gap in r²SCAN is typically 20 to 30% too narrow, by our tests."], "caution": "Some of these results are doubtful; see the notes after them.", "structure": {"cell": {"a": 9.812, "b": 3.777, "c": 9.899, "beta": 90.57}, "sites": [["Ti", "2a", 0, 0, 0], ["Ti", "2a", 0.0079, 0, 0.3932], ["Ti", "2a", 0.0652, 0, 0.6951], ["Ti", "2a", 0.675, 0, 0.1936], ["Ti", "2a", 0.7204, 0, 0.4966], ["Ti", "2a", 0.73, 0, 0.8882], ["O", "2a", 0.1121, 0, 0.1842], ["O", "2a", 0.5503, 0, 0.0184], ["O", "2a", 0.6155, 0, 0.6898], ["O", "2a", 0.8186, 0, 0.3256], ["O", "2a", 0.909, 0, 0.8215], ["O", "2a", 0.9099, 0, 0.559], ["N", "2a", 0.1694, 0, 0.8663], ["N", "2a", 0.1708, 0, 0.5209], ["N", "2a", 0.5591, 0, 0.3649], ["N", "2a", 0.8192, 0, 0.0599]], "relaxed_in": "r²SCAN", "starting_structure": "a calculated one from the Alexandria database"}, "values": {"host_band_gap_eV": 2.98, "stable_charges": null, "transition_levels": [{"charges": "+3/+2", "above_valence_band_eV": 2.86, "below_conduction_band_eV": 0.12, "kind": "shallow donor"}, {"charges": "+2/+1", "above_valence_band_eV": null, "below_conduction_band_eV": null}, {"charges": "+1/0", "above_valence_band_eV": null, "below_conduction_band_eV": null}]}, "ground_state": {"method": "r²SCAN", "program": "our DFT code", "energy_above_hull_meV_per_atom": 36, "magnetic_order": "none"}, "notes_on_the_results": {"notes": ["Charges from +3 to +1 were calculated, in a supercell of 80 atoms whose images lie 9.8 Å apart. There, at one mean-value k-point, away from Γ, VASP relaxed seven defect structures with PBEsol, and then, with r²SCAN, the best at each charge that the defect held. A relaxation stops, often at its first step in the second functional, once it is predicted to gain under 4 meV more in the first or 8 meV in the second, and that gain is counted. One that runs out of steps may have up to 50 meV left. The size correction (after Kumagai and Oba) uses a static permittivity of 26 to 57 by axis. Of three sites it is on the one that is lowest at a charge of +3, by 0.39 and 0.57 eV in PBEsol. Its other charges were started only there, and on another site its levels may differ. Of the four sites that N has, only three were calculated.", "VASP then ran HSE06 on three of the defect's structures and on the perfect cell, with the atoms held. Those are the states that were stable in r²SCAN or might become so, and the hybrid hasn't tested any other charge. The valence-band top is the perfect cell's highest level, moved by r²SCAN's step from its k-point to the true top, and the gap of 3.0 eV is HSE06's by our DFT code.", "As the Fermi level rises through the gap, the defect's charge seems to go from +3 to +2, then +1, then 0. (+3/+2) is shallow: no deeper state of its electron was found, and a hydrogen-like model with a calculated band mass of 1.3 free-electron masses binds it by roughly 0.12 eV. (+2/+1) isn't settled: at a charge of +1, its electron might trap itself in so polar a crystal, and no distortion that would trap it was calculated. (+1/0) isn't settled: at a charge of +1, its electron might trap itself in so polar a crystal, and no distortion that would trap it was calculated. It isn't known whether the defect can turn negative.", "Counting from the valence-band top, the study from r²SCAN's energies, in the same gap, has (+3/+2) shallow, about 0.12 eV from the conduction-band bottom by a hydrogen-like model; (+2/+1) not settled; (+1/0) not settled. Not all of that study's levels are settled.", "At a charge of +3, its 3 nearest Ti (at first 1.88 to 1.95 Å away) move about 0.3 Å outwards.", "These further numbers aren't settled. Another state at a charge of +2 isn't counted, since some of the charge is in a band. If it is counted, then by HSE06's own states, at +3 and +2, (+3/+2) lies 0.22 eV below the conduction-band bottom. The energy of so spread an electron depends on the cell. At its one k-point, the perfect crystal's lowest empty level lies 0.18 eV above the conduction-band bottom, and the electron gains up to 0.14 eV by exchange with itself.", "The study in r²SCAN has these doubts, which the hybrid hasn't tested. With the Fermi level at the conduction-band bottom, O on N's site and a distant vacancy of O together cost 0.9 eV less, so there this vacancy may turn into such a pair. A separate search, for the crystal's doping limits, found this defect lower, with a formation energy at the valence-band top of −2.19 eV at a charge of +2, though perhaps on another site. So a stable charge or a level may be missing or wrong here.", "The remaining notes are on the crystal's structure and ground state.", "Another structure of this formula, one from the Materials Project in space group Cm too but with its atoms arranged differently, lies 26 meV per atom below the crystal."]}, "run_times": {"this_property": ["Our DFT code, r²SCAN single point (16 atoms, 48 k-points): 12 s on 4 vCPUs (AMD EPYC).", "Our DFT code, HSE06 single point with band energies (16 atoms, 60 k-points, bands at 4 k-points): 2.1 min on 16 vCPUs (AMD EPYC).", "Our DFT code, r²SCAN single point with band energies (16 atoms, 108 k-points, bands at 4 k-points): 21 s on 4 vCPUs (AMD EPYC).", "Our DFT code, r²SCAN DFPT Γ-point phonons, permittivity and Born charges with their ground state (16 atoms, 80 k-points, further k-points of its own for the field's response): 61 s on 16 vCPUs (AMD EPYC).", "pydefect, finite-size charge corrections, 15 runs: 2 to 4 s each on 4 vCPUs, summing to 36 s.", "Its runs, timed or not, include those on the perfect crystal, and the semilocal search for the defect's structures."]}}